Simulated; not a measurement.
{"series": "Capture at the levels of O_As in zinc-blende AlAs", "what_changes": "the charge", "about": "These values are gathered from the members' own records, and the series may have further members that aren't given here. A pair of members is compared in the methods that have both. The methods disagree on it if two put it in opposite orders, each by more than any stated margin, and it's otherwise too close to tell if one is within that margin. Signs are counted likewise. A percentage is null where the mean size is within the margin. Agreement between methods doesn't show that they're right.", "quantities": [{"quantity": "the level above the valence band, in eV", "methods_and_checks": ["DFT, in supercells of 120 to 224 sites, with the screened hybrid HSE06, r²SCAN with 1/ε∞ of exact exchange (DD-r²SCAN), the middle-range hybrid HISS and plain r²SCAN. Each has its own band edges and its own curves, along the line between the two charges' minima. A small v is a vacancy. HSE06's levels passed their lab check, missing 55 measured ones, mostly in Si, Ge and GaN, by 0.13 eV on average (10% of the gap), while HISS's and r²SCAN's failed it. HSE06's differences within a host missed by 0.14 eV, nearly their own mean size, its only three in oxides were about 0.4 eV too shallow, and no gate oxide or silicon nitride was checked."], "members": [{"member": "(+1/0)", "note": "Its own record has further notes.", "HSE06": 1.42, "DD-r²SCAN": 1.48, "HISS": 1.66, "r²SCAN": 1.15}, {"member": "(0/-1)", "note": "Its own record has further notes.", "HSE06": 1.43, "DD-r²SCAN": 1.61, "HISS": 1.75, "r²SCAN": 1.26}], "agreement": {"margin": 0.03, "all methods": {"on_each_member's_sign": {"agree": 2, "disagree": 0}, "on_each_pair's_order": {"agree": 0, "disagree": 0}}, "DD-r²SCAN against HSE06": {"on_each_member's_sign": {"agree": 2, "disagree": 0}, "on_each_pair's_order": {"agree": 0, "disagree": 0}, "mean_difference": 0.12, "mean_absolute_difference_as_percent_of_the_mean_size": 8.4, "mean_absolute_difference_in_changes_between_members_as_percent_of_their_mean_size": null}, "HISS against HSE06": {"on_each_member's_sign": {"agree": 2, "disagree": 0}, "on_each_pair's_order": {"agree": 0, "disagree": 0}, "mean_difference": 0.28, "mean_absolute_difference_as_percent_of_the_mean_size": 19.6, "mean_absolute_difference_in_changes_between_members_as_percent_of_their_mean_size": null}, "r²SCAN against HSE06": {"on_each_member's_sign": {"agree": 2, "disagree": 0}, "on_each_pair's_order": {"agree": 0, "disagree": 0}, "mean_absolute_difference_as_percent_of_the_mean_size": 15.4, "mean_absolute_difference_in_changes_between_members_as_percent_of_their_mean_size": null}}}, {"quantity": "the mean of the two charges' relaxation energies, in eV", "methods_and_checks": ["DFT, in supercells of 120 to 224 sites, with the screened hybrid HSE06, r²SCAN with 1/ε∞ of exact exchange (DD-r²SCAN), the middle-range hybrid HISS and plain r²SCAN. Each has its own band edges and its own curves, along the line between the two charges' minima. A small v is a vacancy. These missed their lab check: 20 in HSE06, mostly in GaN, were too large by 0.17 eV on average (53% of their mean), as an offset and not a factor, though changes within a host were good to 28%."], "members": [{"member": "(+1/0)", "note": "Its own record has further notes.", "HSE06": 0.45, "DD-r²SCAN": 0.49, "HISS": 0.51, "r²SCAN": 0.44}, {"member": "(0/-1)", "note": "Its own record has further notes.", "HSE06": 0.78, "DD-r²SCAN": 0.82, "HISS": 0.88, "r²SCAN": 0.75}], "agreement": {"margin": 0.03, "all methods": {"on_each_member's_sign": {"agree": 2, "disagree": 0}, "on_each_pair's_order": {"disagree": 0}}, "DD-r²SCAN against HSE06": {"on_each_member's_sign": {"agree": 2, "disagree": 0}, "on_each_pair's_order": {"disagree": 0}, "mean_difference": 0.04, "mean_absolute_difference_as_percent_of_the_mean_size": 6.5, "mean_absolute_difference_in_changes_between_members_as_percent_of_their_mean_size": 0.0}, "HISS against HSE06": {"on_each_member's_sign": {"agree": 2, "disagree": 0}, "on_each_pair's_order": {"disagree": 0}, "mean_difference": 0.08, "mean_absolute_difference_as_percent_of_the_mean_size": 13.0, "mean_absolute_difference_in_changes_between_members_as_percent_of_their_mean_size": 12.1}, "r²SCAN against HSE06": {"on_each_member's_sign": {"agree": 2, "disagree": 0}, "on_each_pair's_order": {"disagree": 0}, "mean_difference": -0.02, "mean_absolute_difference_as_percent_of_the_mean_size": 3.3, "mean_absolute_difference_in_changes_between_members_as_percent_of_their_mean_size": 6.1}}}, {"quantity": "the classical barrier to capturing a hole, in eV, where the level is in the gap and the curves give one under 2.5", "methods_and_checks": ["DFT, in supercells of 120 to 224 sites, with the screened hybrid HSE06, r²SCAN with 1/ε∞ of exact exchange (DD-r²SCAN), the middle-range hybrid HISS and plain r²SCAN. Each has its own band edges and its own curves, along the line between the two charges' minima. A small v is a vacancy. These missed their lab check: half of 16 in HSE06 were 0.12 to 2.3 eV where the measured activation energy is under 0.09, so a high one doesn't show that the real capture is slow."], "members": [{"member": "(+1/0)", "note": "Its own record has further notes."}, {"member": "(0/-1)", "note": "Its own record has further notes. HSE06's, DD-r²SCAN's, HISS's and r²SCAN's rest on an extended curve."}]}]}